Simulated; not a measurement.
{"formula": "La2Pt2O7", "space_group": "Fd-3m", "property": "spin–orbit splittings at the band edges", "method": {"name": "r²SCAN with spin–orbit coupling", "program": "dft", "known_error": "In our tests on 11 semiconductors with no atom heavier than tellurium, r²SCAN's split-off energies were typically 5% under the measured ones (in Carrier and Wei, arXiv:cond-mat/0403409), while its gaps are usually too narrow, and its spin splittings have had only one test against measurement (Sakano et al., arXiv:1205.3005)."}, "notes": ["The bands, and so the gap, were made self-consistent with spin–orbit coupling, with no atom moved.", "The crystal has an inversion, which with time reversal keeps every level twofold, so no band's spins are split.", "Coordinates of k are in the reciprocal axes of the conventional cell.", "The remaining notes are on the crystal's structure and ground state.", "In our tests on compounds of Rh, Ir, Pd, Pt or Au with oxygen or a halogen, the gap in r²SCAN was typically 30 to 50% narrower than HSE06's, which may itself be too wide."], "structure": {"origin_choice": 2, "cell": {"a": 10.541}, "sites": [["La", "16c", 0, 0, 0], ["Pt", "16d", 0.5, 0.5, 0.5], ["O", "8a", 0.125, 0.125, 0.125], ["O", "48f", 0.4188, 0.125, 0.125]], "relaxed_in": "r²SCAN", "starting_structure": "a calculated one from the Materials Project"}, "values": {"r²SCAN_gap_without_the_coupling_eV": 1.25, "r²SCAN_gap_with_the_coupling_eV": 1.17, "valence_top_at": "near k = (0.83, 0, 0)", "conduction_bottom_at": "Γ", "valence_spin_splitting_meV": 0, "valence_spin_splitting_coefficient_α_eV_Å": 0, "conduction_spin_splitting_meV": 0, "conduction_spin_splitting_coefficient_α_eV_Å": 0}, "ground_state": {"method": "r²SCAN", "program": "dft", "energy_above_hull_meV_per_atom": 1, "magnetic_order": "none"}, "notes_on_the_results": {"notes": ["Without the coupling, neither edge is a threefold level that lies clear of the other bands, so no split-off energy is given."]}, "run_times": {"this_property": ["r²SCAN+SOC single point with band energies (22 atoms, 3×3×3 k-mesh, with a search for the band edges over many further k-points): 14 s on 16 vCPUs (AMD EPYC)."]}}